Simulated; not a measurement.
{"formula": "Sr3Cr2TiO9", "space_group": "C2", "property": "lattice thermal conductivity", "of": {"temperature_K": 300}, "method": {"name": "the phonons' Boltzmann equation with three-phonon, four-phonon and isotope scattering but none by spins, and wave-like tunnelling between branches, on forces from r²SCAN+U", "program": "The DFT code, phono3py 4.13 and FourPhonon 1.3, with our own scripts for the force constants", "known_error": "Our test against measurement left out runs that failed such a check."}, "notes": ["The crystal is taken as perfectly ordered, and any mixing of its elements on one kind of site, as in a solid solution, would usually lower the conductivity, and greatly if their masses differ widely.", "The forces are those of the antiferromagnetic state that was calculated, at 0 K. Heat that the spins carry is left out, and so is their scattering of phonons. That scattering would lower the lattice's part, above all where the spins are disordered. In our test at 300 K, MnF₂, MnO and MnTe, and NiO and Fe₂O₃ with a U, came out at 0.7 to 1.4 times their measured conductivities, but Cr₂O₃ at 3.4 times.", "An element's sites are numbered in the order in which the structure lists them.", "Wavevectors q are in the reciprocal axes of the conventional cell.", "The remaining notes are on the crystal's structure and ground state.", "The crystal's structure is within 0.1 Å of space group C2/m.", "r²SCAN+U can choose the wrong magnetic order, or give one to a crystal that really has none.", "With a U, an order of the d orbitals can distort a crystal far more than it really does."], "caution": "Some of these results are doubtful; see the notes after them.", "structure": {"cell": {"a": 9.383, "b": 5.472, "c": 6.668, "beta": 90.81}, "sites": [["Sr", "2a", 0, 0, 0], ["Sr", "4c", 0.1675, 0.4999, 0.6682], ["Cr", "4c", 0.1659, 0.4982, 0.1635], ["Ti", "2b", 0, 0.0029, 0.5], ["O", "2a", 0, 0.5048, 0], ["O", "4c", 0.0819, 0.2468, 0.3309], ["O", "4c", 0.0834, 0.7431, 0.3303], ["O", "4c", 0.1717, 0.9982, 0.6692], ["O", "4c", 0.248, 0.2582, 0.0018]], "relaxed_in": "r²SCAN+U (U = 1 eV on Cr and 1.4 eV on Ti)", "starting_structure": "a calculated one from the Alexandria database"}, "values": {"conductivity_W_per_m_K": null}, "ground_state": {"method": "r²SCAN+U", "program": "dft", "energy_above_hull_meV_per_atom": 17, "magnetic_order": "antiferromagnetic"}, "notes_on_the_results": {"notes": ["Those differ slightly, which adds to the error of any difference between the runs, and can by itself fail a check.", "The conductivity isn't settled, since the fitted force constants miss the cubic forces by 37.5%, where the limit is 25%. That is a failure of the fit, which in a magnet or a metal can come of the electrons changing their state as the atoms move.", "The solution itself came to 7.32 W/(m K), as a mean over directions. That and the figures below may be far off, and count as no values. The force constants were fitted to the forces in 70 randomly displaced supercells, with Born charges found by perturbation theory with PBEsol+U, on the crystal as relaxed in that, with a U of 2.8 eV on Cr.", "By direction, the solution came to 7.82 W/(m K) along a, 7.24 along b and 6.90 along c.", "The heat capacity is 2.88 MJ/(m³ K). In displacements as large as classical thermal motion's, the cubic forces are 15% of the harmonic ones. The strongest bonds set that figure, which says little of a loosely held atom. Over all the modes, most of which carry little heat, the phonons' widths are on average 2.5% of their frequencies. Four-phonon collisions make 6% of the scattering of those that carry the heat.", "Half of the heat is carried by phonons below 111 cm⁻¹, and nine tenths below 314, in a spectrum that reaches 815. Half is carried by free paths of over 6.9 nm, in modes that hold 2.9% of the heat capacity. Half is carried by phonons that are faster than 3.7 km/s, and half by those that live longer than 3.0 ps. These medians follow whichever modes still carry the heat, so more scattering can raise them.", "By frequency, in steps of 50 cm⁻¹ from zero, the shares of the heat are 10, 36, 12, 17, 10, 4, 3 and 4%, with 4% above 400. By branch, counted from the lowest at each wavevector, the first 6 carry 13, 18, 20, 1, 1 and 1%, and the other 39 together 46%.", "These are the 8 modes with the largest shares of the heat on this mesh of 490 wavevectors, each with its number of equivalent wavevectors, its frequency, speed and lifetime, and their joint share: branch 3 at q = (0, 0, 1/7), ×2, 56 cm⁻¹, 7.6 km/s, 26 ps, 4.0%; branch 3 at q = (0, 1/7, 0), ×2, 67 cm⁻¹, 7.2 km/s, 16 ps, 2.8%; branch 3 at q = (1/5, 0, 0), ×2, 57 cm⁻¹, 7.6 km/s, 18 ps, 2.8%; branch 3 at q = (1/5, 1/7, 0), ×4, 86 cm⁻¹, 6.7 km/s, 9.7 ps, 2.3%; branch 3 at q = (0, 1/7, 1/7), ×4, 83 cm⁻¹, 6.5 km/s, 9.1 ps, 2.0%; branch 2 at q = (0, 1/7, 0), ×2, 41 cm⁻¹, 4.4 km/s, 25 ps, 1.7%; branch 2 at q = (0, 1/7, 1/7), ×4, 53 cm⁻¹, 4.3 km/s, 17 ps, 1.6%; branch 3 at q = (1/5, 0, −1/7), ×2, 74 cm⁻¹, 6.8 km/s, 13 ps, 1.5%. The modes nearest Γ also stand for the longer waves that the mesh misses, so their shares, and those of the lowest frequencies, depend on the mesh.", "It would be 6% higher without four-phonon scattering, the same with one isotope of each element, and 1% lower by relaxation times, which treat every collision as resisting the flow. Tunnelling between modes gives 15% of it, or 1.1 W/(m K), which is left out of the shares of the heat above. Our own correction for the longest sound waves, which phono3py's mesh samples poorly, gives 10% of the conductivity. In grains of 100 nm, whose walls scatter every phonon, it is 5.98 W/(m K), or 82% as much. That includes 1.1 W/(m K) of tunnelling, which was calculated again with the walls' scattering added to the modes' widths. Of the heat in those grains, tunnelling aside, half is carried below 155 cm⁻¹ and nine tenths below 346, and the lowest three branches carry 38%. With tunnelling, the conductivity within such a grain is 6.51 W/(m K) along a, 5.84 along b and 5.59 along c. Tunnelling isn't calculated again for the mean values without four-phonon scattering and with one isotope of each element, but is held at 1.1 W/(m K).", "By the fitted force constants, the lowest optical mode at Γ is 124 cm⁻¹, moving the atoms mostly along c, with 90% of its kinetic energy on Sr (90% on Sr2); and the lowest mode of the waves that double the cell, at q = (0, 0, 1/2), is 76 cm⁻¹, with 49% of its kinetic energy on O (19% on O4 and 18% on O2) and 37% on Sr (36% on Sr2). A mode can be low because its atoms are heavy, so these shares needn't show which atom is held most loosely.", "A separate calculation of its harmonic spectrum, by frozen waves, found no imaginary mode at its own wavevectors.", "The remaining notes are on the crystal's structure and ground state.", "The crystal's relaxation began in space group P-3m1 with 15 atoms in the primitive cell, and didn't keep that symmetry.", "In our tests on oxides of tetravalent or pentavalent Cr, so narrow a gap in r²SCAN with a U was typically a quarter of HSE06's. So it may be several times too narrow, though the only one that we could set against measurement was too wide."]}, "run_times": {"this_property": ["Drawing of randomly displaced supercells: 3 s on 4 vCPUs (AMD EPYC).", "r²SCAN+U single point, 73 runs (spin-polarised): from 68 s (90 atoms, 6 k-points) to 14 min (120 atoms, 2×2×2 k-mesh) on 16 vCPUs, summing to 4.6 h.", "r²SCAN+U single point, with its SCF unconverged (150 atoms, 2×2×2 k-mesh, spin-polarised): 1.9 h on 16 vCPUs (AMD EPYC).", "r²SCAN+U single point (150 atoms, 2×2×2 k-mesh, spin-polarised): 2.5 h on 32 vCPUs (Intel Xeon).", "PBEsol+U single point, 2 runs (30 atoms, 36 k-points, spin-polarised): 45 to 50 s each on 4 vCPUs (AMD EPYC).", "PBEsol+U single point (30 atoms, 192 k-points, spin-polarised): 54 s on 16 vCPUs (AMD EPYC).", "PBEsol+U search for the lowest filling of the orbitals (30 atoms, 12 k-points, spin-polarised, light settings): 3.2 min on 4 vCPUs (AMD EPYC).", "PBEsol+U relaxation, 2 runs (30 atoms, spin-polarised): 62 s (135 k-points, 2 steps) and 65 s (60 k-points, 9 steps) on 16 vCPUs (AMD EPYC).", "PBEsol+U single point with band energies, 3 runs (30 atoms, 135 k-points, spin-polarised): from 49 s (bands at 15 k-points) to 85 s (bands at 112 k-points) on 16 vCPUs (AMD EPYC), summing to 3.4 min.", "PBEsol+U DFPT permittivity and Born charges with their ground state (30 atoms, 135 k-points, further k-points of its own for the field's response, spin-polarised): 5.6 min on 16 vCPUs (AMD EPYC).", "phono3py and FourPhonon, phonon Boltzmann transport with three-phonon scattering and randomly sampled four-phonon processes, after a fit of force constants to given forces (15 atoms, 490 three-phonon q-points): 9.7 min on 16 vCPUs (AMD EPYC).", "Together these used 191 vCPU-hours."]}}